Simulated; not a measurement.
{"formula": "NaBa3MoO6", "space_group": "C2/c", "property": "orbital make-up of the electronic states", "method": {"name": "r²SCAN+U (U = 2.7 eV on Mo), with Löwdin's projections of the states", "program": "our DFT code", "known_error": "In our tests on eleven compounds of Cr to Ni, VASP's U, which acts on other orbitals than our DFT code's, gave the d states 1 to 9 points more of the valence edge, in one made the lowest empty state another band's, and moved the d states' centre up by up to 0.4 eV and the anion's p down by up to 0.6 in the five where those were compared, while another choice of orbitals often changes a share by 10 to 60% of itself."}, "notes": ["Our DFT code projects the states on free atoms' orbitals, made orthogonal by Löwdin's method, and our own script averages over energy, so counts and shares are approximate.", "A shell's centre is the mean energy of the middle 80% of its filled states, over all its element's atoms, and its marks are the means around their 10% and 90% points. Its count includes its share of the bonds, so a formally empty shell has one too.", "What a shell has below the lowest energy that is counted, as in the 2s bands of N, O and F, is left out, so its count can be short.", "Energies are from the valence-band top, and states are counted down to −12 eV, or −17 for Ba 5p. A shell may have gaps between its marks, so its centre is a mean and needn't be a level. Weight in a distant band can pull a mark far out, and the centre too.", "The U lowers the filled states of the shell that it acts on and raises the empty ones, so these figures depend on its size.", "The shares of the highest filled and the lowest empty state are means over any states that are degenerate with them. Those within 0.3 eV can differ, since a flatter band nearby can outweigh that state.", "The rest of the states lies in shells that aren't named, such as most elements' outer s, or in no orbital, as between the atoms. Most metals' empty p shells aren't projected on, so their neighbours' counts and shares take in part of that weight.", "The empty d shell of Ba is projected on for the shares, and not for the counts.", "The d shell of Ba is wide enough to take in part of the neighbours' states, so its weight in the filled states can be too high.", "These states are calculated without spin–orbit coupling, which would split Ba 5p.", "The remaining notes are on the crystal's structure and ground state.", "The gap in r²SCAN+U may be too narrow, but a U on Mo or W can also open a gap in a crystal that is really a metal.", "r²SCAN+U can choose the wrong magnetic order, or give one to a crystal that really has none.", "A U can give moments to a compound with one d electron that really has none, as it does the metal SrVO₃, and VO₂, whose ions really pair.", "With a U, an order of the d orbitals can distort a crystal far more than it really does."], "caution": "The crystal's structure or ground state is in some doubt; see the notes after the results.", "values": {"filled_shells": {"Ba 5p": {"electrons_per_atom": 5.8, "centre_eV": -12.23, "lower_mark_eV": -12.6, "upper_mark_eV": -11.2}, "Mo 4d": {"electrons_per_atom": 3.5, "centre_eV": -4.61, "lower_mark_eV": -5.5, "upper_mark_eV": -1.2}, "O 2p": {"electrons_per_atom": 5.1, "centre_eV": -3.06, "lower_mark_eV": -4.9, "upper_mark_eV": -1.9}}, "shares_within_0.3_eV_of_the_valence_band_top_percent": {"Mo 4d": 44, "O 2p": 44, "Ba 5d": 7, "the rest": 5}, "shares_within_0.3_eV_of_the_conduction_band_bottom_percent": {"Mo 4d": 57, "O 2p": 22, "Ba 5d": 16, "the rest": 6}, "shares_of_the_highest_filled_state_percent": {"O 2p": 49, "Mo 4d": 42, "Ba 5d": 5, "the rest": 5}, "shares_of_the_lowest_empty_state_percent": {"Mo 4d": 52, "Ba 5d": 25, "O 2p": 16, "the rest": 6}, "other_spins_edge_below_the_valence_band_top_eV": 1.58, "other_spins_edge_above_the_conduction_band_bottom_eV": 0.43, "top_and_bottom_have_opposite_spins": false}, "structure": {"cell": {"a": 9.981, "b": 10.26, "c": 7.039, "beta": 93.04}, "sites": [["Na", "4e", 0, 0.7436, 0.25], ["Ba", "4e", 0, 0.3966, 0.25], ["Ba", "8f", 0.1742, 0.0708, 0.3948], ["Mo", "4c", 0.25, 0.25, 0], ["O", "8f", 0.0743, 0.1568, 0.0477], ["O", "8f", 0.1437, 0.4122, 0.9192], ["O", "8f", 0.2373, 0.189, 0.7406]], "relaxed_in": "r²SCAN+U (U = 2.7 eV on Mo)", "starting_structure": "a guess, made by putting other elements into another crystal's structure, and relaxing or resizing it with learned potentials"}, "ground_state": {"method": "r²SCAN+U", "program": "our DFT code", "energy_above_hull_meV_per_atom": 0, "magnetic_order": "ferromagnetic", "kind_of_order_is_decided_in_this_method": false}, "notes_on_the_results": {"notes": ["The highest energy at which Ba 5p holds most of the states is −11.74 eV, and the next band begins 6.00 eV above that.", "The remaining notes are on the crystal's structure and ground state.", "The crystal's relaxation began in space group R-3c with 22 atoms in the primitive cell, and didn't keep that symmetry.", "The magnetic order is undecided, since the lowest states are too close to rank with confidence.", "The gap depends on the order: in r²SCAN+U and on the same k-points, another state, with opposed spins and no net moment, has a gap that is 0.16 eV wider.", "The electrons with a U may settle in several states, and this is the lowest that a search found in this cell."]}, "run_times": {"this_property": ["Our DFT code, r²SCAN+U single point with density of states, 2 runs (22 atoms, 4×4×4 k-mesh, 8×8×8 k-mesh for the density of states, spin-polarised): 94 s to 1.7 min each on 16 vCPUs (AMD EPYC).", "Of these, the runs added for the analysis of the shells (methods run: r²SCAN+U) used 25 vCPU-minutes.", "Of these, the runs added for the analysis of the band edges (methods run: r²SCAN+U) used 27 vCPU-minutes.", "A calculation may also rest on runs that weren't added for it."]}}